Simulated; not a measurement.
{"formula": "Ca2AgZn6", "space_group": "Fm-3m", "property": "Bader charges", "method": {"name": "r²SCAN, with Bader's analysis of the density", "program": "our DFT code", "known_error": "In our tests on over 100 crystals, our DFT code's and VASP's mean charges of an element differed by 0.01 e in the median, and by about 0.3 e at most, in perchlorates, where our DFT code's match a calculation with all the electrons."}, "notes": ["A Bader charge is not an oxidation state: in a salt it's usually smaller, and in an alloy it also counts how the atoms share the space.", "Our own script averages the atoms' charges, and gives any maximum of the density on a bond between two like atoms of a non-metal or metalloid to those atoms.", "Electrons between the atoms, as in an electride, count as an atom's unless the density has a maximum there."], "values": {"mean_charges_e": {"Ca": 1.38, "Ag": -0.67, "Zn": -0.35}, "mean_basin_volumes_Å3": {"Ca": 14.5, "Ag": 23.2, "Zn": 20.7}}, "structure": {"cell": {"a": 8.9}, "sites": [["Ca", "8c", 0.25, 0.25, 0.25], ["Ag", "4a", 0, 0, 0], ["Zn", "24e", 0.2902, 0, 0]], "relaxed_in": "r²SCAN", "starting_structure": "a calculated one from the Alexandria database"}, "ground_state": {"method": "r²SCAN", "program": "our DFT code", "energy_above_hull_meV_per_atom": 117, "magnetic_order": "none"}, "run_times": {"this_property": ["Our DFT code, r²SCAN single point with Bader charges (9 atoms, 8×8×8 k-mesh): 17 s on 4 vCPUs (Intel Xeon)."]}}